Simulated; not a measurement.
{"formula": "Sr2MnRhO6", "space_group": "I4/m", "property": "electric field gradients and quadrupole couplings", "method": {"name": "r²SCAN+U (U = 1.7 eV on Mn)", "program": "dft", "known_error": "In our tests on 74 crystals, none a known magnet or with a U, 83 quadrupole couplings lay typically 10% from the measured ones, but small ones can be far off, and in four salts with nearly degenerate d orbitals Fe's Mössbauer splittings were mostly 1.6 to 3 times too large."}, "notes": ["The gradients are for atoms at rest. Vzz is the tensor's principal value of largest size. A coupling is the size of eQVzz/h, for the isotope's tabulated quadrupole moment Q (Stone, IAEA, INDC(NDS)-0833, 2021). A site's number counts its element's sites in the structure's order.", "The gradients are those of the magnetic state, whose order, uneven filling of the orbitals or slight distortion can give a site a gradient or an asymmetry that the structure's symmetry forbids. Where it makes a site's atoms differ, the largest is given. An NQR line leaves out the hyperfine field of that order, which would split it.", "The remaining notes are on the crystal's structure and ground state.", "r²SCAN+U can choose the wrong magnetic order, or give one to a crystal that really has none."], "caution": "Some of these results are doubtful; see the notes after them.", "values": {"sites": {"Sr": {"Vzz_1e21_V_per_m2": -3.61, "asymmetry": 0.0, "isotope": "87Sr", "quadrupole_coupling_size_MHz": 26.6, "highest_NQR_line_MHz": 4.43}, "Mn": {"Vzz_1e21_V_per_m2": 0.65, "asymmetry": 0.0, "Vzz_axis": "along c (towards a neighbouring O)", "isotope": "55Mn", "quadrupole_coupling_size_MHz": 5.19, "highest_NQR_line_MHz": 1.56}, "Rh": {"Vzz_1e21_V_per_m2": 0.81, "asymmetry": 0.0}, "O1": {"Vzz_1e21_V_per_m2": 13.3, "asymmetry": 0.0, "isotope": "17O", "quadrupole_coupling_size_MHz": 8.26, "highest_NQR_line_MHz": 2.48}, "O2": {"Vzz_1e21_V_per_m2": 12.2, "asymmetry": 0.12, "isotope": "17O", "quadrupole_coupling_size_MHz": 7.58, "highest_NQR_line_MHz": 2.27}}}, "structure": {"cell": {"a": 5.432, "c": 7.859}, "sites": [["Sr", "4d", 0, 0.5, 0.25], ["Mn", "2a", 0, 0, 0], ["Rh", "2b", 0, 0, 0.5], ["O", "4e", 0, 0, 0.2455], ["O", "8h", 0.2057, 0.283, 0]], "relaxed_in": "r²SCAN+U (U = 1.7 eV on Mn)", "starting_structure": "a calculated one from the Alexandria database"}, "ground_state": {"method": "r²SCAN+U", "program": "dft", "energy_above_hull_meV_per_atom": 48, "magnetic_order": "ferromagnetic"}, "notes_on_the_results": {"notes": ["At Mn, a coarser mesh of k-points changes the gradient by 6%.", "By Löwdin's projections, Mn's d orbitals hold 5.01 electrons, and dxy + dx²−y² − (dxz + dyz)/2 − dz² is −0.03, with z along the axis of Vzz. These counts move charge from anions to cations, so they compare only between sites with like neighbours, and to about 0.03 electron. A positive imbalance makes Vzz more positive, but uneven p orbitals, which aren't counted, often outweigh it.", "At Sr, Rh, O1 and O2, a coarser mesh of k-points may change the gradient by up to a quarter, or by 0.04 × 10²¹ V/m² where it is small.", "The remaining notes are on the crystal's structure and ground state.", "The electrons with a U may settle in several states, and this is the lowest that a search found in this cell.", "The crystal comes out as a metal with its U, which suits insulators: a U favours moments, and an order of charges or orbitals that would open a gap can be missed.", "The ground state leaves out spin–orbit coupling, which is strong on Rh, and can change or remove the moments, and with them the order and any gap."]}, "run_times": {"this_property": ["r²SCAN+U single point with electric field gradients, 2 runs (10 atoms, spin-polarised): 32 s (12×12×12 k-mesh) and 71 s (15×15×15 k-mesh) on 16 vCPUs (AMD EPYC).", "r²SCAN+U single point (10 atoms, 1,024 k-points, spin-polarised): 35 s on 16 vCPUs (AMD EPYC).", "Together these used 37 vCPU-minutes."]}}